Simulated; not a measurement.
{"formula": "Li6WN4", "space_group": "P4_2/nmc", "property": "relaxed structure and formation energy", "method": {"name": "r²SCAN", "program": "dft", "known_error": "On compounds other than oxides and halides in our tests, it missed measured formation enthalpies by 0.06 eV per atom and volumes by 1.6% on average. Its competing phases and elements may have used any of our builds. Put on one zero, their energies agreed within 0.13 meV per atom in nine of ten, but about one magnetic run in fifty ended in another state."}, "notes": ["A learned potential took the relaxation's first steps, and DFT finished it. No distortion of lower symmetry was looked for, except any that an order of spins or orbitals brings, so the crystal may be unstable against one.", "The values with spin–orbit coupling rest on a further run, with no atom moved. All the others leave it out.", "The hull is built from a list of measured and predicted phases of these elements, in the same method. Most of those were relaxed by a learned potential and then loosely by DFT, which in a few left the potential's cell as it was.", "In our tests the cohesive energies of 22 transition metals missed by 0.4 eV per atom on average, and a compound carries its elements' errors in proportion.", "A label such as Li1 counts that element's sites, in the structure's order.", "The formation energy is relative to bcc Li, bcc W and N₂ molecules.", "Our list of phases has no other structure of this formula, so none was compared.", "The gap in r²SCAN is typically 20 to 30% too narrow, by our tests."], "structure": {"origin_choice": 2, "cell": {"a": 6.645, "c": 4.889}, "sites": [["Li", "4d", 0.25, 0.25, 0.1701], ["Li", "8f", 0.537, 0.463, 0.25], ["W", "2a", 0.75, 0.25, 0.75], ["N", "8g", 0.25, 0.5087, 0.4499]], "relaxed_in": "r²SCAN", "before_relaxation": {"source": "a calculated one from the Materials Project", "space_group": "P4_2/nmc", "origin_choice": 2, "cell": {"a": 6.644, "c": 4.875}, "sites": [["Li", "4d", 0.25, 0.25, 0.1711], ["Li", "8f", 0.5363, 0.4637, 0.25], ["W", "2a", 0.75, 0.25, 0.75], ["N", "8g", 0.25, 0.5076, 0.4505]]}}, "values": {"formation_energy_eV_per_atom": -0.914, "energy_above_hull_meV_per_atom": 0, "cohesive_energy_eV_per_atom": 4.24, "band_gap_eV": 3.57, "gap_is_direct": false, "least_direct_gap_eV": 3.61, "density_g_per_cm3": 4.33, "volume_Å3_per_atom": 9.81, "magnetic_order": "none", "formation_energy_with_spin_orbit_eV_per_atom": -0.909, "band_gap_with_spin_orbit_eV": 3.56, "least_direct_gap_with_spin_orbit_eV": 3.6, "dimensions_of_bonding": 3, "is_polar": false, "nearest_neighbours_Å": {"W–N": 1.88, "Li–N": 2.03}, "neighbours": {"Li1": "4 N (2 at 2.03 and 2 at 2.20 Å) [LiN₄ tetrahedron, angles 103 to 116°]", "Li2": "4 N (2 at 2.05 and 2 at 2.16 Å) [LiN₄, with angles of 87, 106, 110 and 130°]", "W": "4 N at 1.88 Å [WN₄ tetrahedron, angles 106 to 117°]", "N": "1 W at 1.88 Å and 6 Li at 2.03 to 2.20 Å"}, "shortest_distances_of_other_pairs_Å": {"Li–Li": 2.41, "Li–W": 2.7}, "lowest_mixture_of_other_formulas": [{"formula": "Li3WN3", "space_group": "Cc", "share_of_atoms": 0.636, "formation_energy_eV_per_atom": -0.815, "structure_is_by_analogy": true}, {"formula": "Li3N", "space_group": "P6/mmm", "share_of_atoms": 0.364, "formation_energy_eV_per_atom": -0.446, "structure_is_from": "the Materials Project"}], "energy_above_that_mixture_meV_per_atom": -233}, "notes_on_the_results": {"notes": ["Through its 4 N, Li1 shares edges with 6 Li, and corners with 8 Li (Li–N–Li 97 to 121°) and 4 W. Through its 4 N, Li2 shares edges with 4 Li and 1 W, and corners with 12 Li (Li–N–Li 87 to 161°) and 2 W. Through its 4 N, W shares edges with 4 Li, and corners with 16 Li.", "The relaxed crystal is itself among the listed phases, one from the Materials Project, and the Materials Project or the COD lists a sample in its space group.", "No moments survive from a start with parallel spins.", "The band gap is indirect, from Γ to a point near k = (0, 0, 0.3). The least direct gap lies at a point near k = (0, 0, 0.22). Here k is in the reciprocal axes of the conventional cell."]}, "run_times": {"relaxation_and_ground_state": ["The learned potential PET-MAD, first guess at the structure, which DFT may not use (22 atoms): 15 s on 4 vCPUs (Intel Xeon).", "r²SCAN single point, 3 runs (22 atoms): from 6 s (36 k-points) to 20 s (48 k-points, spin-polarised) on 4 vCPUs (AMD EPYC), summing to 38 s.", "r²SCAN relaxation (22 atoms, 48 k-points, 6 steps): 14 s on 4 vCPUs (AMD EPYC).", "r²SCAN single point with band energies (22 atoms, 48 k-points, bands at 54 k-points): 7 s on 16 vCPUs (AMD EPYC).", "r²SCAN single point with band energies, 2 runs (22 atoms, 48 k-points): 8 s (bands at 22 k-points) and 9 s (bands at 6 k-points) on 4 vCPUs (AMD EPYC).", "r²SCAN+SOC single point with band energies (22 atoms, 36 k-points, bands at 13 k-points): 8 s on 16 vCPUs (AMD EPYC).", "Together these used 9.6 vCPU-minutes."]}}